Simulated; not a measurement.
{"formula": "LaInF6", "space_group": "Fm-3m", "property": "surface energy and band edges", "of": {"face": "(1 0 0)", "termination": "F, with LaInF4 at 2.08 Å beneath it as cut"}, "method": {"name": "r²SCAN on a slab, with HSE06 for the band edges that are marked so", "program": "dft", "known_error": "In our tests on ten faces, ionisation energies were on average 0.4 eV off in HSE06 and 0.8 in r²SCAN, and up to 1.1 and 1.7 too low (MgO), and seven faces' affinities 0.3 and 0.4 eV off on average, and up to 0.9 and 1.2; the surface energy is untested."}, "notes": ["The band edges are the crystal's own, and leave out the face's states in the gap.", "The cut breaks 5.1 La–F (2.33 Å) bonds per nm², for the two new faces together.", "The slab is bare and stoichiometric. A learned potential (PET-OMat) chose its cut and starting positions, from which r²SCAN relaxed it, with its middle held. A reconstruction may have been missed.", "The remaining notes are on the crystal's structure and ground state.", "The gap of a halide in r²SCAN is typically 25 to 35% too narrow, by our tests."], "caution": "Some of these results are doubtful; see the notes after them.", "values": {"surface_energy_J_per_m2": 0.56, "ionisation_energy_eV": 10.35, "electron_affinity_eV": 3.42, "ionisation_energy_hse06_eV": 11.34, "electron_affinity_hse06_eV": 3.19, "gap_at_face_eV": 5.24, "filled_surface_states_above_valence_top_eV": 1.68, "tensile_surface_stress_averaged_over_directions_N_per_m": 0.2, "outer_atoms_move_out_from_slab_middle_A": {"F": -0.07}}, "structure": {"cell": {"a": 8.814}, "sites": [["La", "4a", 0, 0, 0], ["In", "4b", 0.5, 0.5, 0.5], ["F", "24e", 0.2644, 0, 0]], "relaxed_in": "r²SCAN", "starting_structure": "a calculated one from the Alexandria database", "slab": {"atoms": 40, "thickness_A": 22.0, "surface_cell": {"a": 6.23, "b": 6.23, "gamma": 90.0}}}, "ground_state": {"method": "r²SCAN", "program": "dft", "energy_above_hull_meV_per_atom": 93, "magnetic_order": "none"}, "notes_on_the_results": {"notes": ["The gap is wider than any in our tests, so the band edges may be off by more than in those.", "Another cut of this face gives 0.6 J/m²."]}, "run_times": {"this_property": ["The learned potential PET-OMat, first guess at the structure, which DFT may not use (8 atoms): 7 s on 4 vCPUs (Intel Xeon).", "The learned potential PET-OMat, screening and relaxations of candidate slabs, 3 runs (at most 128 atoms): from 98 s (1 face) to 11 min (7 faces) on 16 vCPUs, summing to 16 min.", "r²SCAN relaxation in a fixed cell, 9 runs (cell with vacuum): from 8 s (24 atoms, 9 k-points, 6 steps) to 46 s (72 atoms, 4 k-points, 8 steps) on 16 vCPUs, summing to 3.5 min.", "r²SCAN single point, 9 runs: from 7 s (8 atoms, 96 k-points) to 36 s (40 atoms, 16 k-points, cell with vacuum) on 4 vCPUs, summing to 2.8 min.", "r²SCAN single point, 7 runs (cell with vacuum): from 8 s (48 atoms, 4 k-points) to 36 s (48 atoms, 9 k-points) on 16 vCPUs, summing to 2.4 min.", "r²SCAN single point with band energies, 4 runs (cell with vacuum): from 19 s (40 atoms, 16 k-points, bands at 10 k-points) to 1.9 min (72 atoms, 9 k-points, bands at 15 k-points) on 16 vCPUs, summing to 4.0 min.", "r²SCAN single point with band energies, 2 runs (8 atoms, bands at 1 k-point): 4 s (3×3×3 k-mesh) and 4 s (4×4×4 k-mesh) on 4 vCPUs (Intel Xeon).", "HSE06 single point with band energies (8 atoms, 3×3×3 k-mesh, bands at 1 k-point): 7 s on 16 vCPUs (AMD EPYC).", "HSE06 single point, 4 runs (4 k-points, cell with vacuum): from 12 s (24 atoms) to 3.0 min (48 atoms) on 16 vCPUs, summing to 4.7 min.", "Together these used 8.3 vCPU-hours.", "These runs were for 5 cuts of its faces together."]}}